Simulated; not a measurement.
{"formula": "Ca3In2O6", "space_group": "Pmc2_1", "property": "refractive index and optical absorption", "method": {"name": "r²SCAN by independent particles, moved to HSE06's gap, without excitons, local fields, phonons or spin–orbit coupling", "program": "dft", "known_error": "In our tests on 54 crystals with direct gaps over 1.2 eV, it missed the refractive index measured below the gap by 3% on average, while Abbe numbers were about a quarter too high, and absorption near the edge was often only half the measured."}, "notes": ["The onsets share the error of HSE06's gap. In our tests on 31 oxides and halides of Zn, Cd, Ga, In, Ge, Sn or Sb, HSE06's gap was nearly always narrower than the measured one, by 0.55 eV on average.", "The remaining notes are on the crystal's structure and ground state.", "The gap in r²SCAN is typically 20 to 30% too narrow, by our tests."], "structure": {"cell": {"a": 3.22, "b": 10.916, "c": 16.593}, "sites": [["Ca", "2a", 0, 0.1092, 0.0013], ["Ca", "2a", 0, 0.1312, 0.3954], ["Ca", "2a", 0, 0.3714, 0.6928], ["Ca", "2b", 0.5, 0.1533, 0.1881], ["Ca", "2b", 0.5, 0.3405, 0.903], ["Ca", "2b", 0.5, 0.3868, 0.5], ["In", "2a", 0, 0.0972, 0.7735], ["In", "2a", 0, 0.3824, 0.088], ["In", "2a", 0, 0.4002, 0.3122], ["In", "2b", 0.5, 0.1261, 0.5937], ["O", "2a", 0, 0.0018, 0.1404], ["O", "2a", 0, 0.1995, 0.8792], ["O", "2a", 0, 0.2543, 0.5589], ["O", "2a", 0, 0.2952, 0.2063], ["O", "2a", 0, 0.4684, 0.9656], ["O", "2b", 0.5, 0.0396, 0.4799], ["O", "2b", 0.5, 0.033, 0.3018], ["O", "2b", 0.5, 0.2075, 0.7137], ["O", "2b", 0.5, 0.25, 0.0509], ["O", "2b", 0.5, 0.2954, 0.3728], ["O", "2b", 0.5, 0.4691, 0.7919], ["O", "2b", 0.5, 0.4896, 0.6198]], "relaxed_in": "r²SCAN", "starting_structure": "a calculated one from the Materials Project"}, "values": {"refractive_index_at_long_wavelengths": 1.91, "electronic_permittivity": 3.66, "refractive_index_at_589_nm": 1.95, "refractive_index_at_589_nm_by_polarisation": {"along a": 1.97, "along b": 1.95, "along c": 1.94}, "birefringence_at_long_wavelengths": 0.034, "birefringence_at_589_nm": 0.034, "abbe_number": 33, "onset_of_direct_absorption_at_1_per_μm_eV": 4.1, "onset_above_band_gap_eV": 0.3, "onset_of_direct_absorption_at_10_per_μm_eV": 5.18, "direct_absorption_at_589_nm_per_μm": 0, "efficiency_of_an_ideal_solar_cell_0.5_μm_thick_by_direct_absorption_percent": 0.0}, "ground_state": {"method": "r²SCAN", "program": "dft", "energy_above_hull_meV_per_atom": 30, "magnetic_order": "none"}, "notes_on_the_results": {"notes": ["Every transition is moved up by 0.97 eV, which makes the least direct gap 3.81 eV, as in HSE06. That is also its band gap.", "The transition across r²SCAN's least direct gap, at Γ, is weak: its Kane energy 2|p|²/m is 0.27 eV, as a mean over polarisations (0.81 along a, 0.00 along b and 0.00 along c). That is summed over the 2 transitions within about 0.03 eV of the lowest. The first transition at that point whose mean Kane energy is 1 eV or more lies 0.24 eV higher.", "Some polarisation reaches 1 per μm at 4.06 eV, and at 4.24 eV all of them do, a spread of 0.17 eV. By axis, it is first reached at 4.08 eV along a, 4.24 eV along b and 4.06 eV along c.", "Up to 11 eV, the mean ε₂, smoothed by 0.1 eV, has a peak of 4.5 at 9.5 eV."]}, "run_times": {"this_property": ["HSE06 single point with band energies (44 atoms, 24 k-points, bands at 4 k-points): 75 s on 32 vCPUs (AMD EPYC).", "r²SCAN single point with independent-particle optics, 2 runs (44 atoms, 28 k-points): 46 s (1 k-point for the optics, 128 empty bands) and 12 min (187 empty bands, k·p interpolation between the k-points) on 16 vCPUs (AMD EPYC).", "Together these used 4.1 vCPU-hours."]}}